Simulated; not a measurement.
{"formula": "AgCd2InS4", "space_group": "I-42m", "property": "phonon-limited carrier mobility", "of": {"carriers": "electrons"}, "method": {"name": "Iterated Boltzmann equation with all phonons and electron–phonon matrix elements in PBEsol at the structure given, dipoles and quadrupoles included, on bands that our own script fitted to HSE06's, without spin–orbit coupling", "program": "ABINIT 10.8.3, and our DFT code for HSE06's bands", "known_error": "It leaves out defects, dopants and two-phonon scattering, and in our tests on ten mobilities it gave 0.7 to 3.2 times the measured value, and typically 1.7 times."}, "notes": ["Values without an axis are means over directions.", "The acoustic phonons' share is that of the resistivity's mean over directions, on the coarser mesh of wavevectors.", "The remaining notes are on the crystal's structure and ground state.", "r²SCAN+rVV10 puts Cu's and Ag's filled d levels too high, so such a compound's gap is typically 0.6 to 1.1 eV too narrow, and can close."], "caution": "Some of these results are doubtful; see the notes after them.", "structure": {"cell": {"a": 5.868, "c": 11.449}, "sites": [["Ag", "2a", 0, 0, 0], ["Cd", "4d", 0, 0.5, 0.25], ["In", "2b", 0, 0, 0.5], ["S", "8i", 0.2444, 0.2444, 0.377]], "relaxed_in": "r²SCAN+rVV10", "starting_structure": "a calculated one from the Alexandria database"}, "values": {"drift_mobility_300K_cm2_per_V_s": 540, "drift_mobility_by_axis_300K_cm2_per_V_s": {"a": 530, "c": 540}, "weighted_mobility_300K_cm2_per_V_s": 37, "diffusion_coefficient_300K_cm2_per_s": 14, "momentum_relaxation_time_300K_fs": 55, "acoustic_branches_share_of_resistance_to_nearest_5_percent": 5, "conductivity_mass_300K_in_electron_masses": 0.18, "density_of_states_mass_of_all_valleys_300K_in_electron_masses": 0.17, "effective_density_of_states_300K_1e19_per_cm3": 0.17, "modelled_seebeck_coefficient_at_1e18_per_cm3_300K_microvolt_per_K": -230, "modelled_highest_power_factor_300K_microwatt_per_cm_K2": 5.0, "electronic_permittivity": 5.8, "static_permittivity": 9.2, "highest_phonon_energy_meV": 41}, "ground_state": {"method": "r²SCAN+rVV10", "program": "our DFT code", "energy_above_hull_meV_per_atom": 5, "magnetic_order": "none"}, "notes_on_the_results": {"notes": ["The electrons lie in one valley at Γ.", "The permittivities are PBEsol's, with its gap widened by 1.17 eV, as much as HSE06 widens it between PBEsol's edges. 1/ε∞ − 1/ε₀, together with the polar phonons' energy, sets how strongly those of long wavelength scatter. At shorter wavelengths the scattering keeps more of PBEsol's own screening.", "The Seebeck coefficient and the power factor are from a model with these carriers alone, in which the conductivity is a power of the energy, fitted to the Boltzmann equation's solution. The power factor is the highest within the doping that the model covers, at about 3 × 10¹⁸ per cm³. The model leaves out scattering by dopants, screening by their carriers, and phonon drag. In our tests on 19 samples of seven crystals, within the doping that it covers, it gave 0.3 to 1.4 times the measured Seebeck coefficients, and typically 0.8 times. It gave 1.2 to 6 times four measured power factors.", "With PBEsol's own bands (conductivity mass 0.11 mₑ) and electronic permittivity (7.2), the mobility would be about 2.7 times as high. With a third as many wavevectors for the carriers, the mobility is 10% higher, so a finer mesh would probably lower it further.", "PBEsol's direct gap at the edge is only 0.59 eV, so it mixes the valence and conduction states too much, which tends to make the mobility too high."]}, "run_times": {"this_property": ["ABINIT, PBEsol search for band valleys with its ground state (8 atoms): 5.8 min on 32 vCPUs (AMD EPYC).", "ABINIT, PBEsol DFPT electron–phonon coupling with its ground state and iterative Boltzmann mobilities (8 atoms, 3×3×3 q-mesh, k-meshes up to 68×68×68 near the band edge): 4.6 h on 60 vCPUs (AMD EPYC)."]}}